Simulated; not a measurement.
{"formula": "Al2Ge2O7", "space_group": "C2/c", "property": "phonon spectrum", "method": {"name": "harmonic phonons by finite displacements in r²SCAN", "program": "The DFT code for the forces and phonopy 4.13 for the interpolation, with our own scripts for the force constants and sums", "known_error": "In our tests of r²SCAN on insulators without moments, the highest optical frequency at Γ, without any longitudinal shift, was typically 1.3% from the measured one (91 crystals) and the entropy at 298 K 1.2% (62), with nine in ten within about 6 and 4%, but one soft polar mode was 30% too low."}, "notes": ["The force constants are from frozen waves at 6 distinct wavevectors, on a superlattice that is at least 10 Å across.", "The LO–TO splitting is from Born charges and ε∞ found by perturbation theory with r²SCAN.", "The optical frequencies at Γ are without the shift of the longitudinal modes.", "The sums over the modes are given whether or not the crystal survives to each temperature, and leave out anharmonicity and thermal expansion.", "An instability between the calculated wavevectors could be missed, as could a weak one to a uniform strain.", "The Debye temperature is that of a Debye spectrum with the same mean frequency, and can lie far from the usual one, which rests on the sound waves.", "The dispersion's lines are in the reciprocal axes of the conventional cell, and run from Γ up to the wave that doubles the primitive cell. A point with * is interpolated, which is least sure for the lowest branches, and can make a real mode imaginary. At ζ = 0 the longitudinal modes have their shift for that direction.", "Wavevectors q are in the reciprocal axes of the conventional cell.", "The remaining notes are on the crystal's structure and ground state.", "The gap in r²SCAN is typically 20 to 30% too narrow, by our tests."], "values": {"has_imaginary_modes": false, "highest_frequency_cm-1": 1037, "optical_frequencies_at_gamma_cm-1": [105, 106, 119, 130, 131, 136, 162, 167, 174, 212, 225, 225, 226, 239, 257, 264, 266, 281, 291, 308, 311, 319, 331, 332, 337, 352, 372, 378, 384, 399, 419, 434, 472, 477, 493, 499, 513, 524, 525, 530, 531, 549, 567, 580, 580, 634, 642, 646, 664, 728, 733, 746, 822, 847, 848, 875, 881, 910, 935, 955, 958, 981, 981], "highest_longitudinal_frequency_at_gamma_cm-1": 1037, "frequencies_at_zone_boundary_cm-1": {"q = (0, 0, 1/2)": [70, 70, 78, 78, 110, 110, 126, 126, 137, 137, 192, 192, 199, 199, 223, 223, 256, 256, 273, 273, 303, 303, 317, 317, 326, 326, 335, 335, 361, 361, 382, 382, 408, 408, 453, 453, 486, 486, 517, 517, 528, 528, 534, 534, 557, 557, 581, 581, 634, 634, 660, 660, 740, 740, 823, 823, 848, 848, 878, 878, 931, 931, 965, 965, 992, 992], "q = (1, 0, 0)": [87, 104, 113, 122, 126, 137, 154, 161, 178, 180, 183, 186, 197, 208, 223, 224, 242, 244, 248, 260, 287, 288, 310, 315, 316, 316, 329, 356, 360, 376, 376, 406, 412, 426, 431, 433, 441, 463, 486, 498, 517, 527, 568, 574, 581, 586, 594, 612, 612, 624, 651, 655, 750, 756, 760, 767, 854, 865, 870, 891, 926, 936, 963, 981, 986, 997], "q = (1/2, 1/2, 1/2)": [96, 98, 115, 116, 124, 130, 132, 142, 148, 171, 174, 176, 193, 220, 223, 240, 241, 260, 266, 274, 280, 292, 298, 303, 309, 324, 334, 348, 360, 364, 370, 392, 409, 417, 451, 452, 470, 481, 487, 505, 526, 527, 553, 553, 571, 574, 595, 602, 634, 635, 650, 660, 730, 753, 762, 824, 850, 866, 867, 885, 923, 930, 960, 974, 975, 1014], "q = (1/2, 1/2, 0)": [96, 101, 106, 115, 120, 130, 139, 142, 144, 171, 172, 188, 207, 214, 226, 234, 240, 245, 258, 263, 282, 299, 300, 305, 306, 329, 332, 343, 359, 364, 373, 404, 418, 419, 445, 454, 473, 474, 482, 507, 525, 529, 542, 558, 570, 572, 591, 600, 633, 646, 651, 667, 737, 749, 755, 800, 858, 866, 870, 889, 926, 928, 957, 964, 989, 1010], "q = (1, 0, 1/2)": [104, 104, 115, 115, 140, 140, 147, 147, 169, 169, 184, 184, 212, 212, 234, 234, 238, 238, 254, 254, 285, 285, 306, 306, 326, 326, 339, 339, 357, 357, 395, 395, 428, 428, 432, 432, 450, 450, 492, 492, 535, 535, 550, 550, 582, 582, 603, 603, 639, 639, 644, 644, 736, 736, 779, 779, 858, 858, 880, 880, 932, 932, 974, 974, 990, 990]}, "dispersion_cm-1": {"(ζ, 0, 0)": {"ζ = 0": [0, 0, 0, 105, 106, 119, 130, 131, 136, 162, 167, 174, 212, 225, 226, 227, 240, 257, 264, 266, 281, 306, 308, 311, 319, 331, 332, 348, 352, 372, 378, 389, 399, 419, 434, 472, 477, 493, 501, 513, 525, 530, 531, 539, 549, 579, 580, 601, 634, 642, 646, 664, 732, 733, 822, 828, 847, 848, 875, 881, 935, 938, 955, 981, 981, 985], "ζ = 1/2*": [75, 83, 105, 110, 124, 126, 129, 139, 147, 170, 189, 194, 199, 203, 215, 229, 234, 235, 253, 258, 285, 291, 300, 304, 321, 341, 357, 360, 366, 368, 380, 384, 400, 404, 460, 469, 475, 478, 485, 496, 499, 525, 546, 572, 575, 577, 590, 614, 619, 623, 653, 666, 739, 742, 767, 799, 856, 870, 876, 879, 926, 939, 960, 976, 981, 999], "ζ = 1": [87, 104, 113, 122, 126, 137, 154, 161, 178, 180, 183, 186, 197, 208, 223, 224, 242, 244, 248, 260, 287, 288, 310, 315, 316, 316, 329, 356, 360, 376, 376, 406, 412, 426, 431, 433, 441, 463, 486, 498, 517, 527, 568, 574, 581, 586, 594, 612, 612, 624, 651, 655, 750, 756, 760, 767, 854, 865, 870, 891, 926, 936, 963, 981, 986, 997]}, "(0, ζ, 0)": {"ζ = 0": [0, 0, 0, 105, 106, 119, 130, 131, 136, 162, 167, 174, 212, 225, 225, 233, 239, 257, 264, 281, 290, 291, 308, 311, 319, 331, 334, 337, 352, 372, 378, 384, 399, 422, 434, 473, 477, 493, 499, 513, 524, 525, 530, 540, 567, 579, 580, 629, 634, 642, 646, 664, 728, 746, 773, 847, 848, 852, 875, 881, 910, 935, 955, 958, 981, 1037], "ζ = 1/2*": [81, 88, 93, 114, 117, 125, 158, 161, 167, 171, 187, 196, 202, 217, 223, 224, 227, 245, 256, 273, 275, 281, 286, 303, 314, 326, 339, 354, 359, 375, 375, 388, 415, 425, 447, 452, 468, 476, 483, 496, 499, 537, 544, 573, 574, 583, 600, 624, 624, 640, 642, 652, 738, 754, 772, 791, 849, 859, 874, 892, 924, 931, 958, 964, 985, 1020], "ζ = 1": [87, 104, 113, 122, 126, 137, 154, 161, 178, 180, 183, 186, 197, 208, 223, 224, 242, 244, 248, 260, 287, 288, 310, 315, 316, 316, 329, 356, 360, 376, 376, 406, 412, 426, 431, 433, 441, 463, 486, 498, 517, 527, 568, 574, 581, 586, 594, 612, 612, 624, 651, 655, 750, 756, 760, 767, 854, 865, 870, 891, 926, 936, 963, 981, 986, 997]}, "(0, 0, ζ)": {"ζ = 0": [0, 0, 0, 105, 106, 119, 130, 131, 136, 162, 167, 174, 212, 225, 226, 229, 257, 264, 266, 281, 291, 308, 310, 311, 319, 331, 332, 340, 352, 372, 378, 386, 399, 419, 434, 472, 477, 493, 513, 519, 525, 530, 531, 537, 549, 569, 579, 580, 634, 642, 646, 664, 733, 746, 822, 828, 847, 848, 875, 881, 929, 935, 955, 981, 981, 996], "ζ = 1/4*": [37, 40, 71, 100, 102, 109, 121, 129, 134, 165, 175, 179, 207, 216, 227, 228, 251, 258, 268, 284, 291, 308, 312, 318, 322, 329, 334, 338, 356, 366, 376, 393, 396, 416, 440, 467, 479, 491, 514, 520, 527, 528, 532, 536, 551, 565, 580, 581, 634, 638, 651, 664, 735, 745, 822, 826, 848, 848, 876, 880, 930, 934, 957, 973, 988, 995], "ζ = 1/2": [70, 70, 78, 78, 110, 110, 126, 126, 137, 137, 192, 192, 199, 199, 223, 223, 256, 256, 273, 273, 303, 303, 317, 317, 326, 326, 335, 335, 361, 361, 382, 382, 408, 408, 453, 453, 486, 486, 517, 517, 528, 528, 534, 534, 557, 557, 581, 581, 634, 634, 660, 660, 740, 740, 823, 823, 848, 848, 878, 878, 931, 931, 965, 965, 992, 992]}}, "density_of_states": {"bin_width_cm-1": 100, "percent_of_modes": [3, 16, 15, 14, 12, 11, 8, 5, 7, 8, 1]}, "mean_frequency_cm-1": 463, "mean_frequency_by_element_cm-1": {"Al": 448, "Ge": 307, "O": 511}, "debye_temperature_of_the_mean_frequency_K": 888, "widest_gap_cm-1": 61, "branch_groups": [{"branches": 52, "range_cm-1": [0, 667], "kinetic_energy_percent": {"O": 57, "Ge": 21, "Al": 21}}, {"branches": 8, "range_cm-1": [728, 892], "kinetic_energy_percent": {"O": 87}}, {"branches": 6, "range_cm-1": [910, 1037], "kinetic_energy_percent": {"O": 88}}], "zero_point_energy_meV_per_atom": 86.1, "vibrational_free_energy_meV_per_atom": {"50 K": 86, "100 K": 85, "200 K": 79, "298 K": 66, "600 K": -4, "1000 K": -150}, "vibrational_entropy_J_per_K_mol_atoms": {"50 K": 0.7, "100 K": 3.2, "200 K": 9.4, "298 K": 15.2, "600 K": 28.9, "1000 K": 40.7}, "isochoric_heat_capacity_J_per_K_mol_atoms": {"50 K": 1.8, "100 K": 5.8, "200 K": 12.4, "298 K": 16.6, "600 K": 22.0, "1000 K": 23.8}, "isochoric_specific_heat_at_298_K_J_per_g_K": 0.588, "mean_on_site_force_constant_N_per_m": {"Al": 380, "Ge": 611, "O": 320}, "rms_displacement_along_one_axis_at_298_K_Å": {"Al": 0.065, "Ge": 0.064, "O": 0.087}, "rms_displacement_along_one_axis_at_0_K_Å": {"Al": 0.043, "Ge": 0.035, "O": 0.056}, "rms_displacement_by_axis_at_298_K_Å": {"Al": {"a": 0.068, "b": 0.062, "c": 0.065}, "Ge": {"a": 0.066, "b": 0.067, "c": 0.058}, "O": {"a": 0.086, "b": 0.082, "c": 0.089}}}, "structure": {"cell": {"a": 7.159, "b": 7.742, "c": 9.716, "beta": 110.5}, "sites": [["Al", "8f", 0.1706, 0.0769, 0.4788], ["Ge", "8f", 0.2406, 0.2518, 0.7945], ["O", "4e", 0, 0.6657, 0.25], ["O", "8f", 0.1008, 0.0831, 0.1026], ["O", "8f", 0.2111, 0.2723, 0.3714], ["O", "8f", 0.2135, 0.4314, 0.1016]], "relaxed_in": "r²SCAN", "starting_structure": "a measured one from the Crystallography Open Database"}, "ground_state": {"method": "r²SCAN", "program": "dft", "energy_above_hull_meV_per_atom": 28, "magnetic_order": "none"}, "notes_on_the_results": {"notes": ["The zone's boundary is listed only where a wave doubles the cell. The softest mode there has 52% of its kinetic energy on Ge, 34% on O and 15% on Al."]}, "run_times": {"this_property": ["r²SCAN single point (22 atoms, 64 k-points): 15 s on 4 vCPUs (AMD EPYC).", "r²SCAN single point, 151 runs: from 6 s (22 atoms, 64 k-points) to 33 s (44 atoms, 32 k-points) on 16 vCPUs (AMD EPYC), summing to 42 min.", "r²SCAN DFPT permittivity and Born charges with their ground state (22 atoms, 45 k-points, 45-point k-mesh for the density and further k-points of its own for the field's response): 11 s on 16 vCPUs (AMD EPYC).", "phonopy, phonon spectrum and thermal properties from given force constants (22 atoms): 6 s on 4 vCPUs (AMD EPYC).", "phonopy, phonon density of states from given force constants (22 atoms): 3 s on 4 vCPUs (AMD EPYC).", "phonopy, phonon dispersion from given force constants (22 atoms): 2 s on 4 vCPUs (AMD EPYC).", "Together these used 11 vCPU-hours."]}}